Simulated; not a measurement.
{"formula": "Pd14AuZn", "space_group": "Amm2", "property": "plasma frequency and Fermi velocity", "method": {"name": "r²SCAN", "program": "The DFT code and BoltzTraP2 26.3.1", "known_error": "In our tests on 28 metals, its plasma frequencies missed the measured ones by 13% in the median and were mostly too high, most of all in the magnets Fe and FeSn, at 1.7 and 2.6 times the measured."}, "notes": ["BoltzTraP2 interpolated the bands from 14950 irreducible k-points. The sums over the Fermi surface are at 300 K, without spin–orbit coupling. The plasma frequency is Drude's, unscreened. All electrons are taken to have one mean free path λ, which isn't calculated. Correlations that make electrons heavier are left out.", "These are the figures of the magnetic order that is given, and can change much with that order."], "caution": "The crystal's structure or ground state is in some doubt; see the notes after the results.", "values": {"plasma_frequency_eV": 4.5, "rms_fermi_velocity_1e5_m_per_s": 3.31, "resistivity_times_mean_free_path_1e-16_ohm_m2": 10.0, "lowest_plasma_frequency_eV": 3.53, "highest_plasma_frequency_eV": 5.05, "resistivity_times_mean_free_path_along_best_axis_1e-16_ohm_m2": 8.2, "resistivity_times_mean_free_path_along_worst_axis_1e-16_ohm_m2": 14.0, "spin_polarisation_of_current_percent": 12}, "structure": {"cell": {"a": 9.096, "b": 5.524, "c": 9.569}, "sites": [["Pd", "2a", 0, 0, 0], ["Pd", "2a", 0, 0, 0.5004], ["Pd", "4c", 0.2477, 0, 0.1659], ["Pd", "4c", 0.2531, 0, 0.6678], ["Pd", "4d", 0, 0.2493, 0.7504], ["Pd", "4e", 0.5, 0.2488, 0.0819], ["Pd", "8f", 0.2514, 0.2473, 0.9163], ["Au", "2b", 0.5, 0, 0.3313], ["Zn", "2b", 0.5, 0, 0.8324]], "relaxed_in": "r²SCAN", "starting_structure": "a calculated one from the Alexandria database"}, "ground_state": {"method": "r²SCAN", "program": "dft", "energy_above_hull_meV_per_atom": 25, "magnetic_order": "ferromagnetic", "kind_of_order_is_decided_in_this_method": false}, "notes_on_the_results": {"notes": ["The plasma frequency is 5.05 eV along b, 4.79 along c and 3.53 along a, with a root mean square of 4.50.", "The resistivity times λ is 8.20 × 10⁻¹⁶ Ω m² along b, 9.36 along c and 14.0 along a, with a harmonic mean of 10.0.", "The mean plasma frequency is 3.37 eV for the majority spin and 2.99 eV for the minority spin, which add in squares. In these sums the two spins have 0.16 and 0.90 states per eV and atom, with root-mean-square velocities of 6.32 and 2.39 × 10⁵ m/s. With one relaxation time, the current's spin polarisation is 12%, in favour of the majority spin.", "The remaining notes are on the crystal's structure and ground state.", "The magnetic order is undecided, since the lowest states are too close to rank with confidence. DFT often gives a metal weak moments that the real one lacks, so this one's may not be real."]}, "run_times": {"this_property": ["r²SCAN single point with band energies, 116 runs (16 atoms, 960 k-points, spin-polarised): from 79 s (bands at 65 k-points) to 9.0 min (bands at 259 k-points) on 16 vCPUs, summing to 8.8 h.", "BoltzTraP2, band interpolation and Boltzmann transport, 5 runs (16 atoms, 45 bands): from 18 s (65 irreducible k-points) to 83 s (2,778 irreducible k-points) on 4 vCPUs (AMD EPYC), summing to 3.1 min.", "BoltzTraP2, band interpolation and Boltzmann transport, 2 runs (16 atoms, 45 bands): 3.5 min (7,515 irreducible k-points) and 16 min (14,950 irreducible k-points) on 32 vCPUs.", "Together these used 151 vCPU-hours."]}}